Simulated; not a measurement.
{"formula": "Y5Co2Si", "space_group": "I4/mcm", "property": "relaxed structure and formation energy", "method": {"name": "r²SCAN", "program": "dft", "known_error": "On magnetic metals in our tests, it missed measured formation enthalpies by 0.08 eV per atom and volumes by 2% on average. Its competing phases and elements may have used any of our builds. Put on one zero, their energies agreed within 0.13 meV per atom in nine of ten, but about one magnetic run in fifty ended in another state."}, "notes": ["A learned potential took the relaxation's first steps, and DFT finished it. No distortion of lower symmetry was looked for, except any that an order of spins or orbitals brings, so the crystal may be unstable against one.", "The hull is built from a list of measured and predicted phases of these elements, in the same method. Most of those were relaxed by a learned potential and then loosely by DFT, which in a few left the potential's cell as it was.", "In our tests the cohesive energies of 22 transition metals missed by 0.4 eV per atom on average, and a compound carries its elements' errors in proportion.", "The states at the Fermi level are averaged over about 0.1 eV.", "A label such as Y1 counts that element's sites, in the structure's order.", "The formation energy is relative to hcp Y (ferromagnetic in r²SCAN, unlike the real metal; the moments lower that metal by about 40 meV per Y atom), ferromagnetic fcc Co (lower in r²SCAN than its usual form) and diamond Si.", "Our list of phases has no other structure of this formula, so none was compared.", "r²SCAN puts the magnetic metals Cr, Fe and Co too low in energy beside many of their compounds, so one that has been made can seem unstable, most of all where that element is among its competing phases. In our tests, the formation energies of CoSb, Co₂P, Zr₂Co, HfCo₂, FeGe, FeSi and Cr₃Si lay about 0.1 to 0.2 eV per atom above measured ones, but those of Pt's alloys with Cr or Fe (CrPt₃, FePt, FePt₃ and Fe₃Pt) lay about as far below.", "r²SCAN can give a metal moments that are too large, or that the real one lacks, and can choose the wrong order."], "values": {"formation_energy_eV_per_atom": -0.267, "energy_above_hull_meV_per_atom": 52, "cohesive_energy_eV_per_atom": 4.61, "band_gap_eV": 0.0, "states_at_fermi_level_per_eV_per_atom": 0.62, "unenhanced_sommerfeld_coefficient_mJ_per_K2_per_mol_of_atoms": 1.47, "density_g_per_cm3": 5.2, "volume_Å3_per_atom": 23.58, "magnetic_order": "antiferromagnetic", "kind_of_order_is_decided_in_this_method": true, "net_moment_μB_per_formula_unit": 0.0, "dimensions_of_bonding": 3, "is_polar": false, "nearest_neighbours_Å": {"Co–Co": 2.24, "Y–Co": 2.87, "Y–Si": 3.13}, "neighbours": {"Y1": "4 Co at 3.02 Å, 8 Y at 3.37 Å and 2 Si at 3.43 Å", "Y2": "3 Co (2 at 2.87 and 1 at 3.04 Å), 2 Si at 3.13 Å and 4 Y (2 at 3.37, 1 at 3.40 and 1 at 3.57 Å)", "Co": "1 Co at 2.24 Å and 8 Y (4 at 2.87, 2 at 3.02 and 2 at 3.04 Å)", "Si": "10 Y (8 at 3.13 and 2 at 3.43 Å)"}, "lowest_mixture_of_other_formulas": [{"formula": "YCo", "space_group": "R-3m", "share_of_atoms": 0.5, "formation_energy_eV_per_atom": -0.116, "structure_is_from": "the Materials Project"}, {"formula": "Y5Si3", "space_group": "P6_3/mcm", "share_of_atoms": 0.333, "formation_energy_eV_per_atom": -0.784, "structure_is_from": "the Materials Project"}, {"formula": "Y", "share_of_atoms": 0.167}], "energy_above_that_mixture_meV_per_atom": 52}, "structure": {"cell": {"a": 7.419, "c": 13.709}, "sites": [["Y", "4c", 0, 0, 0], ["Y", "16l", 0.1701, 0.6701, 0.1419], ["Co", "8h", 0.393, 0.893, 0], ["Si", "4a", 0, 0, 0.25]], "relaxed_in": "r²SCAN", "before_relaxation": {"source": "a calculated one from the Alexandria database", "space_group": "I4/mcm", "cell": {"a": 7.386, "c": 13.581}, "sites": [["Y", "4c", 0, 0, 0], ["Y", "16l", 0.1696, 0.6696, 0.1416], ["Co", "8h", 0.3874, 0.8874, 0], ["Si", "4a", 0, 0, 0.25]]}}, "notes_on_the_results": {"notes": ["The relaxed crystal is itself among the listed phases, one from Alexandria."]}, "run_times": {"relaxation_and_ground_state": ["The learned potential PET-OMat, first guess at the structure, which DFT may not use (16 atoms): 8 s on 4 vCPUs (Intel Xeon).", "r²SCAN single point, 2 runs (16 atoms): 11 s (147 k-points, light settings) and 18 s (32 k-points, spin-polarised) on 4 vCPUs (AMD EPYC).", "r²SCAN single point, 13 runs (spin-polarised): from 11 s (16 atoms, 128 k-points, light settings) to 3.4 min (32 atoms, 64 k-points, light settings) on 16 vCPUs, summing to 12 min.", "r²SCAN relaxation, 2 runs (spin-polarised): 24 s (16 atoms, 5×5×5 k-mesh, 6 steps) and 1.7 min (32 atoms, 60 k-points, 5 steps) on 16 vCPUs (AMD EPYC).", "r²SCAN single point with band energies (32 atoms, 128 k-points, bands at 76 k-points, spin-polarised): 2.7 min on 16 vCPUs (AMD EPYC).", "Together these used 4.6 vCPU-hours."]}}